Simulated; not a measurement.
{"formula": "Lu2Pd2In", "space_group": "P4/mbm", "property": "electric field gradients and quadrupole couplings", "method": {"name": "r²SCAN", "program": "our DFT code", "known_error": "In our tests on 74 crystals, 83 quadrupole couplings of various elements lay typically 10% from the measured ones, and within 25% four times in five, though small ones can be far off."}, "notes": ["The gradients are for atoms at rest. Vzz is the tensor's principal value of largest size. A coupling is the size of eQVzz/h, for the isotope's tabulated quadrupole moment Q (Stone, IAEA, INDC(NDS)-0833, 2021).", "Spin–orbit coupling is left out, which can move the gradients at and beside Lu and In. In our tests it moved some heavy elements' by next to nothing, and Bi's in Bi₂Se₃ by over half.", "The gradient at Pd is what is left of large parts that cancel. In our repeats of gradients over 0.3 × 10²¹ V/m² that passed our other checks, our DFT code's and VASP's sizes differed by over a quarter at 3 of 36 sites of Pd and 12 of 55 of Pt."], "caution": "Some of these results are doubtful; see the notes after them.", "values": {"sites": {"Lu": {"Vzz_1e21_V_per_m2": 11.8, "asymmetry": 0.31, "isotope": "175Lu", "quadrupole_coupling_size_MHz": 997, "highest_NQR_line_MHz": 212}, "Pd": {"Vzz_1e21_V_per_m2": 11.8, "asymmetry": 0.14, "isotope": "105Pd", "quadrupole_coupling_size_MHz": 189, "highest_NQR_line_MHz": 56.5}, "In": {"Vzz_1e21_V_per_m2": 10.3, "asymmetry": 0.0, "Vzz_axis": "along c", "isotope": "115In", "quadrupole_coupling_size_MHz": 193, "highest_NQR_line_MHz": 32.1}}}, "structure": {"cell": {"a": 7.624, "c": 3.577}, "sites": [["Lu", "4g", 0.1718, 0.6718, 0], ["Pd", "4h", 0.3714, 0.8714, 0.5], ["In", "2b", 0, 0, 0.5]], "relaxed_in": "r²SCAN", "starting_structure": "a calculated one from the Materials Project"}, "ground_state": {"method": "r²SCAN", "program": "our DFT code", "energy_above_hull_meV_per_atom": 0, "magnetic_order": "none"}, "notes_on_the_results": {"notes": ["By Löwdin's projections, In's p orbital along the axis of Vzz holds 0.70 electrons, and the two across it 0.87 each on average. These counts move charge from anions to cations, so they compare only between sites with like neighbours, and to about 0.03 electron. In our tests an imbalance of under 0.2 electron followed the gradient poorly.", "At Lu and Pd, a coarser mesh of k-points may change the gradient by up to a quarter, or by 0.04 × 10²¹ V/m² where it is small.", "The remaining notes are on the crystal's structure and ground state.", "Learned potentials relaxed some other structures of this formula and put them higher, and DFT didn't calculate them, so one may still be lower."]}, "run_times": {"this_property": ["Our DFT code, r²SCAN single point with electric field gradients (10 atoms, 1,944 k-points): 29 s on 16 vCPUs (AMD EPYC).", "Our DFT code, r²SCAN single point with electric field gradients (10 atoms, 882 k-points): 52 s on 4 vCPUs (AMD EPYC).", "Our DFT code, r²SCAN single point (10 atoms, 448 k-points): 48 s on 4 vCPUs (AMD EPYC).", "Together these used 14 vCPU-minutes."]}}